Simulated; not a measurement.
{"property": "XPS core-level shifts at a defect", "host": "wurtzite AlN", "formula": "AlN", "space_group": "P6_3mc", "defect": "Sc on a site of Al", "symbol": "Sc_Al(0)", "charge": 0, "series": ["Core-level shifts of the host's atoms around a guest on a site of Al in wurtzite AlN"], "method": "Every value is calculated by DFT, and not measured, in the plane-wave PAW program VASP 6.6.1. The cell has 160 sites, on a lattice from r²SCAN in our DFT code, with one mean-value k-point, a cutoff of 410 eV and the PAW files Al_GW, N and Sc_sv. The start is the lowest state of this charge in an earlier search of many sites, shapes and spins, in r²SCAN and HSE06. Its relaxation is in the meta-GGA r²SCAN, as a closed shell. That state's bonds, charges and core levels are used to choose at most three atoms, within 5.5 Å of the defect. On that structure, r²SCAN, the screened hybrid HSE06 and the GGA PBEsol give each one's binding energy as the difference of two total energies (ΔSCF), without and with a whole core hole. Its electron leaves the cell, the valence electrons relax, and the atoms and the other core electrons are held. The hole has no spin, and there is no spin–orbit coupling. Such an energy holds a constant of the PAW file, so only its shift is given, from a reference in the same supercell. Our own code aligns each cell with the perfect one by its far atoms' core levels, and takes out the potential of a charged defect's images, as Kumagai and Oba's point charges (Phys. Rev. B 89, 195205) in the crystal's calculated static permittivity. Bader charges are from critic2, with the smooth valence density summed in the whole density's basins, so they can differ from all-electron ones. The warm-ups start from neutral atoms' density, which in a charged cell draws a harmless warning from VASP's mixer (BRMIX).", "definitions": "A positive shift is to a higher binding energy. It's that between two peaks of one sample, with one Fermi level, in the limit of few defects. A defect that moves the Fermi level also moves all the peaks together, which isn't counted. A charged defect's own potential is counted, with no screening by free carriers or by a nearby defect of the other sign. The initial-state part is from the Kohn–Sham core level in the ground state, and the screening part is the rest, which is negative where the electrons screen the hole better than at the reference. The final state is the one that an SCF with a closed shell reached, and there are no satellites, widths or intensities. Few atoms lie beside a dilute defect, so a shift doesn't show that its peak could be seen. A small v is a vacancy.", "lab_check": "This method missed its lab check, whose mark was a mean miss of 25%. On 36 shifts of a host's atom with one or two known bonds changed, r²SCAN's mean miss was 0.63 eV, or 56% of the measured shifts' mean size (59% in HSE06 and 52% in PBEsol). Of the 34 that were measured at 0.3 eV or more, it gave 33 the right sign and 1 almost no shift, but it gave the smaller shift of Si–H in silicon the wrong sign. All are lines of O, C, Si, Ge or As, so no metal's line was checked, and none was measured at a lone defect in a bulk crystal. They are of the same bond at a surface, at an interface or in a film, where its strain, screening and charge differ. Our shift was too large in 13 of the 14 where our defect was charged (mostly O–H), and too small in 15 of the 22 where it was neutral. On 6 shifts between two forms of a guest, mostly in heavily doped or implanted samples, r²SCAN's mean miss was 2.55 eV (89%), with every sign right. Most of that miss is from two shifts in SiO₂ between forms of opposite charge, which it made about 2.5 times too large.", "known_error": "In our tests in r²SCAN, a cell about twice as large moved 35 shifts at 16 charged defects by a mean 0.02 eV (1.5% of their mean size) and at most 0.08, and 12 shifts at 6 neutral ones by a mean 0.04 eV (6%) and at most 0.15, at a deep defect in silicon. A cutoff of 600 eV with harder PAW files for the light elements moved 20 shifts by a mean 0.01 eV (0.7%). Like atoms' core levels in the perfect cells differ by up to 0.04 eV, and mostly by under 0.01, so a shift of under 0.1 eV means little. Searching 61 defects again, with three times the random moves, found a lower state at 7 of their 183 stable charges (4%).", "notes": ["Sc's own line isn't given, as this defect is the reference for Sc's other forms in this crystal.", "In our tests on a few gas molecules, the frozen core of this PAW file for Al put two Al 2p shifts a mean 0.15 eV (12%) off all-electron ΔSCF's in PySCF."], "lines": [{"line": "N 1s", "atom": "N2", "which": "the N whose bonds the defect changes most, or one of several such, which is on or near a site of its own, 2.0 Å from the nearest part of the defect", "neighbours_in_r²SCAN": "3 Al at 1.86 to 1.88 Å and 1 Sc at 2.04 Å", "Bader_charge_in_r²SCAN_e": -2.25, "against": "the line of N in the perfect crystal", "shift_eV": {"r²SCAN": -0.39, "HSE06": -0.38, "PBEsol": -0.36}, "agreement_between_methods": "The three methods agree on the sign. They span 0.03 eV, or 8% of their mean size.", "parts_in_r²SCAN_eV": {"initial_state": -0.26, "screening": -0.13}, "alignment_and_images_included_in_r²SCAN_eV": 0.02, "reference_sites_in_r²SCAN": [{"neighbours": "4 Al at 1.89 to 1.90 Å", "Bader_charge_e": -2.4}]}, {"line": "N 1s", "atom": "N6", "which": "of the N at and around the defect, the one with the largest initial-state shift, which is on or near a site of its own, 3.0 Å from the nearest part of the defect", "neighbours_in_r²SCAN": "4 Al at 1.91 to 1.93 Å", "Bader_charge_in_r²SCAN_e": -2.4, "against": "the line of N in the perfect crystal", "shift_eV": {"r²SCAN": 0.19, "HSE06": 0.2, "PBEsol": 0.18}, "agreement_between_methods": "The three methods agree on the sign. They span 0.02 eV, or 11% of their mean size.", "parts_in_r²SCAN_eV": {"initial_state": 0.29, "screening": -0.1}, "alignment_and_images_included_in_r²SCAN_eV": 0.02, "reference_sites_in_r²SCAN": [{"neighbours": "4 Al at 1.89 to 1.90 Å", "Bader_charge_e": -2.4}]}, {"line": "Al 2p", "atom": "Al19", "which": "of the Al at and around the defect, the one with the largest initial-state shift, which is on or near a site of its own, 4.9 Å from the nearest part of the defect", "neighbours_in_r²SCAN": "4 N at 1.89 to 1.93 Å", "Bader_charge_in_r²SCAN_e": 2.4, "against": "the line of Al in the perfect crystal", "shift_eV": {"r²SCAN": 0.15, "HSE06": 0.16, "PBEsol": 0.15}, "agreement_between_methods": "The three methods agree on the sign. They span 0.01 eV, or 7% of their mean size.", "parts_in_r²SCAN_eV": {"initial_state": 0.17, "screening": -0.02}, "alignment_and_images_included_in_r²SCAN_eV": 0.02, "reference_sites_in_r²SCAN": [{"neighbours": "4 N at 1.89 to 1.90 Å", "Bader_charge_e": 2.4}]}], "structure_in_r²SCAN": {"shape": "One Sc lies on a 4-fold site of Al, with 4 N at 2.04 to 2.08 Å.", "largest_force_eV_per_Å": 0.03, "triplet_above_the_closed_shell_at_this_structure_and_k_point_eV": 5.52, "nearest_and_most_shifted_atoms": {"columns": "atom, x, y and z (Å from the defect's middle), Bader charge (e), and initial-state shift (eV; Al 2p and N 1s) from its own site in the perfect crystal, or for one of the defect's own atoms from its reference", "rows": ["Sc1 0.000 0.000 0.000 +1.85 –", "N2 -1.695 0.983 -0.575 -2.25 -0.26", "N3 1.695 0.982 -0.575 -2.25 -0.26", "N4 0.000 -1.961 -0.576 -2.25 -0.26", "N5 -0.001 0.002 2.076 -2.26 -0.11", "N6 0.000 0.002 -2.957 -2.40 +0.29", "Al7 0.000 -1.837 -2.448 +2.40 -0.01", "Al8 1.591 0.922 -2.448 +2.40 -0.01", "Al9 -1.591 0.922 -2.448 +2.40 -0.01", "Al10 3.148 0.010 0.065 +2.40 -0.06", "Al11 -3.148 0.011 0.065 +2.40 -0.07", "Al12 0.000 -1.807 2.580 +2.40 -0.01", "Al13 1.565 0.907 2.580 +2.40 -0.01", "Al14 -1.566 0.907 2.581 +2.40 -0.02", "Al15 -1.568 -2.734 0.064 +2.40 -0.05", "Al16 1.569 -2.735 0.064 +2.40 -0.05", "N17 -3.105 -1.791 -0.522 -2.40 +0.08", "N18 3.105 -1.793 -0.522 -2.40 +0.08", "Al19 0.000 0.003 -4.888 +2.40 +0.17"]}, "primitive_cell_Å": ["3.1071 0.0000 0.0000", "-1.5536 2.6908 0.0000", "0.0000 0.0000 4.9789"], "supercell_matrix": [[-4, 0, 0], [1, -2, 2], [2, 5, 0]], "nearest_image_Å": 12.4}, "run_times": ["r²SCAN relaxation in VASP, with core levels and a triplet's single point (160 atoms): 415 s on 16 vCPUs (AMD EPYC).", "r²SCAN relaxation of the perfect cell in VASP, with core levels (160 atoms): 205 s on 16 vCPUs (AMD EPYC).", "r²SCAN single point in VASP, and its Bader charges in critic2, 2 runs (160 atoms): 245 to 268 s each on 16 vCPUs (AMD EPYC, Intel Xeon).", "r²SCAN single points without a core hole and with each, in VASP, from a semilocal warm-up, 3 runs (160 atoms): 252 to 716 s each on 16 vCPUs (AMD EPYC).", "HSE06 single point without a core hole, in VASP, from a semilocal warm-up, 2 runs (160 atoms): 627 to 629 s each on 16 vCPUs (AMD EPYC, Intel Xeon).", "HSE06 single point with a core hole, in VASP, from a semilocal warm-up, 5 runs (160 atoms): 383 to 767 s each on 16 vCPUs (AMD EPYC).", "PBEsol single points without a core hole and with each, in VASP, from a semilocal warm-up, 3 runs (160 atoms): 89 to 406 s each on 16 vCPUs (AMD EPYC, Intel Xeon).", "PBEsol single point without a core hole, in VASP, from a semilocal warm-up (160 atoms): 59 s on 16 vCPUs (Intel Xeon)."]}